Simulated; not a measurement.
{"formula": "KAgO", "space_group": "I4/mmm", "property": "point defect", "of": {"defect": "Ni on Ag's site"}, "method": {"name": "r²SCAN supercell at one k-point, searched from several starting structures in PBEsol, corrected for its size, and set against HSE06's band edges", "program": "VASP 6.6.1, with our DFT code for the band edges and the permittivity, and pydefect 0.10.1 for the correction", "known_error": "Twenty-nine levels of Ti to Cu, nearly all in tetrahedral semiconductors, were 0.2 eV from measured ones on average, but both in gaps of over 3.5 eV were 0.8 too high; formation energies were 0.5 eV off for Schottky and Frenkel pairs, nearly all in halides, and a like calculation of neutral oxygen vacancies was 0.8 eV off."}, "notes": ["Charges from +3 to −1 were calculated, in a supercell of 48 atoms whose images lie 10.9 Å apart. There, at one mean-value k-point, away from Γ, VASP relaxed 21 defect structures with PBEsol, and then, with r²SCAN, the best at each charge that the defect held. A relaxation stops, often at its first step in the second functional, once it is predicted to gain under 4 meV more in the first or 8 meV in the second, and that gain is counted. One that runs out of steps may have up to 50 meV left. The size correction (after Kumagai and Oba) uses a static permittivity of 5.0 to 6.3 by axis.", "Where Ni has a partly filled d or f shell, its levels are less sure, since r²SCAN misplaces such a shell.", "O₂ is taken as no richer than at 1000 K and 1 bar, and all else is at 0 K.", "The remaining notes are on the crystal's structure and ground state.", "r²SCAN puts Cu's and Ag's filled d levels too high, so such a compound's gap is typically 0.8 to 1.5 eV too narrow, and can close."], "caution": "Some of these results are doubtful; see the notes after them.", "structure": {"cell": {"a": 9.837, "c": 5.447}, "sites": [["K", "8i", 0.3213, 0, 0], ["Ag", "8h", 0.3513, 0.3513, 0], ["O", "8j", 0.2049, 0.5, 0]], "relaxed_in": "r²SCAN", "starting_structure": "a measured one from the Crystallography Open Database"}, "values": {"host_band_gap_eV": 2.94, "stable_charges": [1, 0], "transition_levels": [{"charges": "+1/0", "above_valence_band_eV": 1.05, "below_conduction_band_eV": 1.89}], "formation_energy_with_fermi_level_at_valence_band_top_eV": {"+1": 0.09, "0": 1.14, "-1": 4.35}, "formation_energy_with_fermi_level_in_mid_gap_eV": 1.14, "growth_for_these_energies": {"favours_the_defect": "most", "chemical_potentials_from_elements_at_0_K_eV": {"Ni": -1.53, "Ag": 0.0}, "in_equilibrium_with": ["elemental Ag", "solid K₃AgO₂ from the Materials Project", "solid K₃Ni₂O₄ from the Materials Project"]}, "unpaired_electrons": {"+1": 2, "0": 1}, "capture_of_a_carrier": {"charge_before": 1, "captures": "electron", "zero_phonon_line_eV": 1.88, "relaxation_energy_eV": 0.41, "mean_phonon_energy_meV": 50, "huang_rhys_factor": 8.1, "classical_barrier_to_nonradiative_capture_eV": 1.33, "emission_peak_if_radiative_eV": 1.48, "emission_width_at_300_K_eV": 0.39}}, "ground_state": {"method": "r²SCAN", "program": "our DFT code", "energy_above_hull_meV_per_atom": 0, "magnetic_order": "none"}, "notes_on_the_results": {"notes": ["Aligned by the mean electrostatic potential, HSE06's valence-band top lies 0.75 eV below r²SCAN's, and its conduction-band bottom 0.31 eV above r²SCAN's, whose gap is 1.88 eV with the supercell's settings. Unless it is said below, a deep level stays put while those edges move, so its depth changes by that edge's shift.", "No negative state was found to be stable in the gap (though the crossing (0/−1) lies only 0.27 eV inside the conduction band).", "At a charge of +1, with two unpaired electrons and 68% of the atoms' spin on one Ni, it has 2 O at 1.73 Å, where Ag had 2 O at 2.05 Å. At a charge of 0, with one unpaired electron and 80% of the atoms' spin on one Ni, it has 2 O at 1.77 Å, where Ag had 2 O at 2.05 Å.", "At a charge of +1 the defect can capture an electron from the conduction-band bottom, which frees 1.88 eV. The atoms then move, by 1.6 amu^½ Å in mass-weighted distance, and give 0.41 eV to phonons, so the emission peaks at 1.48 eV. Of that relaxation, 0.21 eV is the correction for the cell's size, mostly for the ions' polarisation beyond it. The motion and its forces are only those within the cell. By the forces that set off that motion, the phonons' mean energy is 50 meV, and so the Huang–Rhys factor is 8.1. That makes the band 0.34 eV wide at half its height in the cold, and 0.39 eV at 300 K. The two states' parabolas cross 1.3 eV up, which is the classical barrier to capture without light. Any error in HSE06's gap passes into these energies. Stiff modes rule the phonons' mean energy, so the Huang–Rhys factor is a lower bound. This isn't the light of a transition within Ni's own d or f shells, which wasn't calculated. In our tests in GaN, this method's emission peaks were 0.15 to 0.9 eV too low.", "Only the nearest neighbours are listed, so longer bonds may be left out. HSE06 often makes so wide a gap too narrow, by a few tenths of an eV or, in the widest, by over 2 eV, so levels may lie further from one edge or both than is given, and one just inside the true gap may be missed. The edges' error also passes into the formation energies of charged states, and of those with a shallow or localised carrier."]}, "run_times": {"this_property": ["Our DFT code, r²SCAN single point (12 atoms, 45 k-points): 5 s on 4 vCPUs (Intel Xeon).", "Our DFT code, HSE06 single point with band energies (12 atoms, 45 k-points, bands at 2 k-points): 47 s on 16 vCPUs (Intel Xeon).", "Our DFT code, r²SCAN single point with band energies (12 atoms, 81 k-points, bands at 4 k-points): 7 s on 4 vCPUs (Intel Xeon).", "Our DFT code, r²SCAN DFPT Γ-point phonons, permittivity and Born charges with their ground state (12 atoms, 81 k-points, further k-points of its own for the field's response): 36 s on 16 vCPUs (AMD EPYC).", "pydefect, finite-size charge corrections, 21 runs: 2 to 3 s each on 4 vCPUs, summing to 44 s.", "Its runs, timed or not, include those on the perfect crystal, and any on an element, but not those behind its hull of competing phases."]}}